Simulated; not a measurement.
{"formula": "C22H30N4O6", "space_group": "P-1", "property": "relaxed structure and formation energy", "method": {"name": "r²SCAN+rVV10", "program": "dft", "known_error": "On molecular and organic crystals with hydrogen in our tests, none with a Hubbard U, it put 14 formation energies 0.1 eV per atom below their measured enthalpies, and made volumes 5% too small, on average. Its competing phases and elements may have used any of our builds. Put on one zero, their energies agreed within 0.13 meV per atom in nine of ten, but about one magnetic run in fifty ended in another state."}, "notes": ["The hull is built from a list of measured and predicted phases of these elements, in the same method. Most of those were relaxed by a learned potential and then loosely by DFT, which in a few left the potential's cell as it was.", "The formation energy leaves out zero-point energy, which matters with so much hydrogen.", "The cohesive energy is relative to free atoms, and not to free molecules.", "An organic compound can lie far above the hull and still keep, since its bonds change only over high barriers.", "The groups are judged by their atoms' distances, and leave out bonds to metals.", "A label such as C1 counts that element's sites, in the structure's order.", "The formation energy is relative to graphite, H₂ molecules, O₂ molecules and N₂ molecules.", "Our list of phases has no other structure of this formula, so none was compared.", "In a crystal of molecules, the gap in r²SCAN+rVV10 was typically 35 to 45% narrower than by G₀W₀ in our tests."], "structure": {"cell": {"a": 5.877, "b": 7.158, "c": 13.102, "alpha": 95.82, "beta": 103.82, "gamma": 96.39}, "sites": [["C", "2i", 0.0206, 0.3371, 0.2793], ["C", "2i", 0.0012, 0.2861, 0.6553], ["C", "2i", 0.15, 0.6709, 0.2827], ["C", "2i", 0.1315, 0.6192, 0.6578], ["C", "2i", 0.1626, 0.4805, 0.25], ["C", "2i", 0.1466, 0.426, 0.6231], ["C", "2i", 0.2284, 0.7346, 0.005], ["C", "2i", 0.3024, 0.3792, 0.5569], ["C", "2i", 0.3247, 0.1796, 0.5192], ["C", "2i", 0.3444, 0.2601, 0.9094], ["C", "2i", 0.4476, -0.0009, 0.1333], ["H", "2i", 0.031, 0.1895, 0.2549], ["H", "2i", 0.0078, 0.1381, 0.6309], ["H", "2i", 0.0979, 0.8318, 0.9905], ["H", "2i", 0.1607, 0.6141, 0.0394], ["H", "2i", 0.2608, 0.7816, 0.2595], ["H", "2i", 0.2705, 0.1554, 0.4326], ["H", "2i", 0.1897, 0.1598, 0.8667], ["H", "2i", 0.2653, 0.682, 0.9303], ["H", "2i", 0.2228, 0.0736, 0.5502], ["H", "2i", 0.3041, 0.3015, 0.173], ["H", "2i", 0.3208, 0.3101, 0.9872], ["H", "2i", 0.3568, 0.6989, 0.5847], ["H", "2i", 0.3617, 0.3796, 0.8649], ["H", "2i", 0.379, 0.9402, 0.8143], ["H", "2i", 0.5106, 0.1595, 0.5425], ["O", "2i", 0.2707, 0.0815, 0.129], ["O", "2i", 0.2603, 0.7632, 0.6311], ["O", "2i", 0.3128, 0.4421, 0.1906], ["N", "2i", 0.4453, 0.8334, 0.0771], ["N", "2i", 0.4271, 0.5222, 0.5311]], "relaxed_in": "r²SCAN+rVV10", "before_relaxation": {"source": "a measured one from the Crystallography Open Database", "space_group": "P-1", "cell": {"a": 6.162, "b": 7.311, "c": 13.454, "alpha": 96.77, "beta": 103.05, "gamma": 96.61}, "sites": [["C", "2i", 0.009, 0.3376, 0.2841], ["C", "2i", 0.0176, 0.2968, 0.6515], ["C", "2i", 0.127, 0.6618, 0.2876], ["C", "2i", 0.1368, 0.6208, 0.6542], ["C", "2i", 0.1404, 0.4779, 0.2552], ["C", "2i", 0.1542, 0.4334, 0.6201], ["C", "2i", 0.2331, 0.7449, 0.0091], ["C", "2i", 0.308, 0.3858, 0.5557], ["C", "2i", 0.3219, 0.1857, 0.5203], ["C", "2i", 0.3699, 0.246, 0.8988], ["C", "2i", 0.4205, 0.0016, 0.1383], ["H", "2i", 0.018, 0.2139, 0.262], ["H", "2i", 0.0249, 0.1723, 0.6304], ["H", "2i", 0.1271, 0.8294, 0.9916], ["H", "2i", 0.1645, 0.6444, 0.0368], ["H", "2i", 0.2153, 0.7569, 0.2684], ["H", "2i", 0.2229, 0.1462, 0.4531], ["H", "2i", 0.248, 0.1611, 0.853], ["H", "2i", 0.2772, 0.6961, 0.9484], ["H", "2i", 0.2779, 0.1098, 0.5681], ["H", "2i", 0.2793, 0.3288, 0.181], ["H", "2i", 0.3324, 0.2778, 0.9635], ["H", "2i", 0.3372, 0.727, 0.5919], ["H", "2i", 0.3951, 0.3568, 0.8687], ["H", "2i", 0.4489, 0.9411, 0.8136], ["H", "2i", 0.4737, 0.1732, 0.5172], ["O", "2i", 0.2531, 0.0813, 0.1294], ["O", "2i", 0.2575, 0.7659, 0.6285], ["O", "2i", 0.2843, 0.4418, 0.1948], ["N", "2i", 0.4273, 0.8413, 0.0844], ["N", "2i", 0.4279, 0.5237, 0.5309]]}}, "values": {"formation_energy_eV_per_atom": -0.266, "energy_above_hull_meV_per_atom": 173, "cohesive_energy_eV_per_atom": 4.72, "band_gap_eV": 2.1, "gap_is_direct": false, "least_direct_gap_eV": 2.17, "density_g_per_cm3": 1.41, "volume_Å3_per_atom": 8.5, "magnetic_order": "none", "covalent_groups_of_non_metals_per_formula_unit": {"C16H16N2O4": 1, "C3H7NO": 2}, "dimensions_of_bonding": 0, "is_polar": false, "nearest_neighbours_Å": {"H–O": 1.0, "C–H": 1.08, "C–O": 1.24, "C–N": 1.31, "C–C": 1.38}, "neighbours": {"C1, C2 and C3": "1 H at 1.08 Å and 2 C at 1.38 to 1.41 Å (C–C–C 119 to 123°)", "C4 and C5": "1 O at 1.34 Å and 2 C at 1.39 to 1.43 Å", "C6": "3 C (1 at 1.41, 1 at 1.43 and 1 at 1.45 Å)", "C7 and C10": "3 H at 1.09 Å and 1 N at 1.45 Å", "C8": "1 N at 1.31 Å and 2 C at 1.45 and 1.49 Å", "C9": "3 H (1 at 1.08 and 2 at 1.09 Å) and 1 C at 1.49 Å", "C11": "1 H at 1.10 Å, 1 O at 1.24 Å and 1 N at 1.33 Å (O–C–N 124°)", "H1, H2, H3, H4, H5, H6, H7, H8, H9, H11, H13, H14 and H15": "1 C at 1.08 to 1.10 Å", "H10": "1 O at 1.00 Å, facing 1 O at 1.59 Å (O–H···O 172°)", "H12": "1 O at 1.03 Å, facing 1 N at 1.53 Å (O–H···N 151°)", "O1": "1 C at 1.24 Å", "O2 and O3": "1 H at 1.00 to 1.03 Å and 1 C at 1.34 Å", "N1": "3 C (1 at 1.33 and 2 at 1.45 Å)", "N2": "1 C at 1.31 Å and 1 N at 1.36 Å (C–N–N 116°)"}, "lowest_mixture_of_other_formulas": [{"formula": "NH3·H2O", "space_group": "Pbca", "share_of_atoms": 0.452, "formation_energy_eV_per_atom": -0.675}, {"formula": "C", "share_of_atoms": 0.331}, {"formula": "CH4", "space_group": "I-43m", "share_of_atoms": 0.121, "formation_energy_eV_per_atom": -0.258, "structure_is_from": "the Materials Project"}, {"formula": "H2O", "space_group": "R-3", "share_of_atoms": 0.097, "formation_energy_eV_per_atom": -1.067, "structure_is_from": "the Materials Project"}], "energy_above_that_mixture_meV_per_atom": 173}, "measured": ["The calculation began from the structure of COD 2241596 (Li and Han, Acta Crystallographica E, 2016, doi:10.1107/S2056989016003686)."], "notes_on_the_results": {"notes": ["DFT reaches this structure both by itself and after a learned potential has taken the relaxation's first steps. No distortion of lower symmetry was looked for, except any that an order of spins or orbitals brings, so the crystal may be unstable against one.", "Its volume ends 9% smaller than in the measured structure from which it began. The calculation leaves out thermal and zero-point expansion.", "The strongest bonds, judged by their lengths, form separate C₁₆H₁₆O₄N₂ and C₃H₇ON groups, and the shortest contact between those is H–O at 1.59 Å. Between atoms other than H it is O–O at 2.59 Å.", "No moments survive from a start with parallel spins.", "The band gap is indirect, from the zone-boundary point k = (0, 0, 0.5) to the zone-boundary point k = (0.5, 0, 0). The least direct gap lies at the zone-boundary point k = (0, 0, 0.5). Here k is in the reciprocal axes of the conventional cell."]}, "run_times": {"relaxation_and_ground_state": ["The learned potential PET-MAD, first guess at the structure, which DFT may not use (62 atoms): 55 s on 4 vCPUs (AMD EPYC).", "r²SCAN+rVV10 single point, 2 runs (62 atoms, spin-polarised): 13 s (18 k-points) and 14 s (24 k-points) on 16 vCPUs (AMD EPYC).", "r²SCAN+rVV10 relaxation, 4 runs (62 atoms): from 8 s (24 k-points, 2 steps) to 77 s (96 k-points, 2 steps) on 16 vCPUs, summing to 2.6 min.", "r²SCAN+rVV10 single point with band energies, 2 runs (62 atoms, 24 k-points): 18 s (bands at 59 k-points) and 27 s (bands at 109 k-points) on 16 vCPUs (AMD EPYC).", "Together these used 64 vCPU-minutes."]}}